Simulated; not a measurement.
{"formula": "Ca5Al2Si2N8", "space_group": "Pbcn", "property": "spin–orbit splittings at the band edges", "method": {"name": "r²SCAN with spin–orbit coupling", "program": "dft", "known_error": "In our tests on 11 semiconductors with no atom heavier than tellurium, r²SCAN's split-off energies were typically 5% under the measured ones (in Carrier and Wei, arXiv:cond-mat/0403409), while its gaps are usually too narrow, and its spin splittings have had only one test against measurement (Sakano et al., arXiv:1205.3005)."}, "notes": ["The bands, and so the gap, were made self-consistent with spin–orbit coupling, with no atom moved.", "The crystal has an inversion, which with time reversal keeps every level twofold, so no band's spins are split.", "The remaining notes are on the crystal's structure and ground state.", "The gap in r²SCAN is typically 20 to 30% too narrow, by our tests."], "structure": {"cell": {"a": 9.225, "b": 6.141, "c": 15.448}, "sites": [["Ca", "4c", 0, 0.1384, 0.25], ["Ca", "8d", 0.141, 0.1259, 0.5748], ["Ca", "8d", 0.1976, 0.1698, 0.8964], ["Al", "8d", 0.1451, 0.411, 0.737], ["Si", "8d", 0.0065, 0.4064, 0.4294], ["N", "8d", 0.0188, 0.4275, 0.8385], ["N", "8d", 0.0466, 0.1409, 0.4097], ["N", "8d", 0.1409, 0.4858, 0.0052], ["N", "8d", 0.2242, 0.1362, 0.7328]], "relaxed_in": "r²SCAN", "starting_structure": "a calculated one from the Materials Project"}, "values": {"r²SCAN_gap_without_the_coupling_eV": 3.21, "r²SCAN_gap_with_the_coupling_eV": 3.21, "valence_top_at": "Γ", "conduction_bottom_at": "Γ", "valence_spin_splitting_meV": 0, "valence_spin_splitting_coefficient_α_eV_Å": 0, "conduction_spin_splitting_meV": 0, "conduction_spin_splitting_coefficient_α_eV_Å": 0}, "ground_state": {"method": "r²SCAN", "program": "dft", "energy_above_hull_meV_per_atom": 0, "magnetic_order": "none"}, "notes_on_the_results": {"notes": ["Without the coupling, neither edge is a threefold level that lies clear of the other bands, so no split-off energy is given."]}, "run_times": {"this_property": ["r²SCAN+SOC single point with band energies (68 atoms, 12 k-points, with a search for the band edges over many further k-points): 74 s on 16 vCPUs (AMD EPYC)."]}}